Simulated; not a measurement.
{"formula": "SnGeTe2", "space_group": "R3m", "property": "lattice thermal conductivity", "of": {"temperature_K": 600}, "method": {"name": "the phonons' Boltzmann equation with three-phonon, four-phonon and isotope scattering, and wave-like tunnelling between branches, on forces from r²SCAN+rVV10", "program": "The DFT code, phono3py 4.13 and FourPhonon 1.3, with our own scripts for the force constants", "known_error": "In our tests near 300 K, some in PBEsol, crystals that were too anharmonic for this method or had imaginary modes came out at 0.3 to 4 times the measured value."}, "notes": ["Sn and Ge are ordered here on sites with like surroundings, over which a real sample may mix them at random. The conductivity is the ordered model's. Scattering by disorder is left out, so the disordered alloy's may be several times lower, above all where it mixes unlike masses.", "Wavevectors q are in the reciprocal axes of the conventional cell.", "The values leave out spin–orbit coupling.", "The remaining notes are on the crystal's structure and ground state.", "With spin–orbit coupling a gap in r²SCAN+rVV10 is usually too narrow, so it needn't be nearer the real one than the gap without."], "caution": "Some of these results are doubtful; see the notes after them.", "values": {"conductivity_W_per_m_K": null}, "structure": {"cell": {"a": 4.184, "c": 24.708}, "sites": [["Sn", "3a", 0, 0, 0], ["Ge", "3a", 0, 0, 0.1752], ["Te", "3a", 0, 0, 0.5974], ["Te", "3a", 0, 0, 0.7841]], "relaxed_in": "r²SCAN+rVV10", "starting_structure": "a calculated one from the Alexandria database"}, "ground_state": {"method": "r²SCAN+rVV10", "program": "dft", "energy_above_hull_meV_per_atom": 63, "magnetic_order": "none"}, "notes_on_the_results": {"notes": ["The conductivity isn't settled, since in displacements as large as thermal motion's at 600 K the cubic forces are 30.8% of the harmonic ones, and we trust force constants of the lattice at rest only up to 30%. Its phonons' widths are on average 3.5% of their frequencies. The fitted force constants give no imaginary phonon.", "The solution itself came to 1.03 W/(m K), as a mean over directions. That and the figures below may be far off, and count as no values. In our tests, crystals that were too anharmonic mostly came out at 0.4 to 0.9 times their measured conductivities, but CuI at 4 times. The force constants were fitted to the forces in 150 randomly displaced supercells, without the long-range forces of Born charges, for which the crystal's gap in r²SCAN+rVV10 is too narrow.", "By direction, the solution came to 1.34 W/(m K) in the plane of a and b, and 0.41 along c. Across weak bonds the value is the least sure: in three layered crystals, other random supercells moved it by 11 to 24%, and the ratio of the best direction to the worst by up to 37%.", "The heat capacity is 1.32 MJ/(m³ K). In displacements as large as classical thermal motion's, the cubic forces are 31% of the harmonic ones. The strongest bonds set that figure, which says little of a loosely held atom. Over all the modes, most of which carry little heat, the phonons' widths are on average 3.5% of their frequencies, and would be 2.1% without four-phonon scattering. Four-phonon collisions make 25% of the scattering of those that carry the heat.", "Half of the heat is carried by phonons below 38 cm⁻¹, and nine tenths below 67, in a spectrum that reaches 184 and whose widest gap runs from 82 to 112. Half is carried by free paths of over 8.6 nm, in modes that hold 3.5% of the heat capacity. Half is carried by phonons that are faster than 1.2 km/s, and half by those that live longer than 6.7 ps. These medians follow whichever modes still carry the heat, so more scattering can raise them. Those figures are of the mean over directions. In the worst one, half of the heat is carried by modes that hold 1.1% of the heat capacity, and the carriers' velocities have a median component that way of 0.71 km/s, and their lifetimes a median of 6.8 ps. In the best, those are 2.3%, 0.99 km/s and 6.7 ps.", "By frequency, in steps of 20 cm⁻¹ from zero, the shares of the heat are 18, 34, 32, 10, 0, 0 and 1%, with 4% above 140. By branch, counted from the lowest at each wavevector, the first 6 carry 17, 34, 28, 6, 6 and 4%, and the other 6 together 6%.", "These are the 8 modes with the largest shares of the heat on this mesh of 3,969 wavevectors, each with its number of equivalent wavevectors, its frequency, speed and lifetime, and their joint share: branch 3 at q = (1/21, 0, 0), ×6, 14 cm⁻¹, 3.2 km/s, 42 ps, 4.2%; branch 2 at q = (1/21, 0, 0), ×6, 8 cm⁻¹, 1.8 km/s, 74 ps, 2.3%; branch 3 at q = (1/21, 1/21, 0), ×6, 24 cm⁻¹, 3.0 km/s, 22 ps, 1.5%; branch 3 at q = (1/21, 1/21, 1/3), ×12, 26 cm⁻¹, 2.8 km/s, 12 ps, 1.4%; branch 3 at q = (2/21, 0, 0), ×6, 28 cm⁻¹, 3.0 km/s, 20 ps, 1.3%; branch 3 at q = (1/21, 0, 1/3), ×6, 17 cm⁻¹, 2.7 km/s, 17 ps, 1.1%; branch 3 at q = (2/21, 1/21, 0), ×12, 35 cm⁻¹, 2.6 km/s, 12 ps, 1.0%; branch 3 at q = (0, 1/21, 1/3), ×6, 17 cm⁻¹, 2.8 km/s, 13 ps, 0.9%. The modes nearest Γ also stand for the longer waves that the mesh misses, so their shares, and those of the lowest frequencies, depend on the mesh. The four-phonon rates are sampled at random, so the lifetime and share of a mode that is scattered mostly that way can be far off.", "It would be 43% higher without four-phonon scattering, 1% higher with one isotope of each element, and 7% lower by relaxation times, which treat every collision as resisting the flow. Tunnelling between modes gives 7% of it, or 0.07 W/(m K), which is left out of the shares of the heat above. Tunnelling isn't calculated again for any figure in grains, with one isotope or without four-phonon scattering. Our own correction for the longest sound waves, which phono3py's mesh samples poorly, gives 5% of the conductivity. In grains of 100 nm, whose walls scatter every phonon, it is 0.89 W/(m K), or 86% as much.", "A separate calculation of its harmonic spectrum, by frozen waves, found no imaginary mode at its own wavevectors.", "The remaining notes are on the crystal's structure and ground state.", "Another structure of this formula, one from Alexandria in space group R-3m, lies 27 meV per atom below the crystal.", "In r²SCAN+rVV10, a gap as narrow as this crystal's is often half the real one, or less."]}, "run_times": {"this_property": ["Drawing of randomly displaced supercells: 1 s on 4 vCPUs (AMD EPYC).", "r²SCAN+rVV10 single point, 154 runs: from 6 s (16 atoms, 3×3×3 k-mesh) to 47 s (32 atoms, 60 k-points) on 16 vCPUs, summing to 45 min.", "phono3py and FourPhonon, phonon Boltzmann transport with three-phonon scattering and randomly sampled four-phonon processes, after a fit of force constants to given forces (4 atoms, 3,969 three-phonon q-points): 4.7 min on 16 vCPUs (AMD EPYC).", "Together these used 13 vCPU-hours."]}}